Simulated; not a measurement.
{"formula": "RhTi3Se6", "space_group": "R-3", "property": "orbital make-up of the electronic states", "method": {"name": "r²SCAN, with Löwdin's projections of the states", "program": "our DFT code", "known_error": "In our tests on 61 crystals, our DFT code and VASP agreed within 0.05 eV on a centre and 1 point on a share nine times in ten, but another choice of orbitals often changes a share by 10 to 60% of itself, and typically moves a centre by 0.1 eV, or by 0.3 for an early metal's d and 0.7 for a metal's p."}, "notes": ["Our DFT code projects the states on free atoms' orbitals, made orthogonal by Löwdin's method, and our own script averages over energy, so counts and shares are approximate.", "A shell's centre is the mean energy of the middle 80% of its filled states, over all its element's atoms, and its marks are the means around their 10% and 90% points. Its count includes its share of the bonds, so a formally empty shell has one too.", "Energies are from the Fermi level, and states are counted down to −12 eV, or −17 for Ti 3d and Se 4p. A shell may have gaps between its marks, so its centre is a mean and needn't be a level. Weight in a distant band can pull a mark far out, and the centre too.", "Densities of states are of both spins, and are converged to about 5%, except beside narrow peaks and in dips. Those at the Fermi level are averaged over about 0.1 eV, so beside a steep edge they take in its tail.", "The rest of the states lies in shells that aren't named, such as most elements' outer s, or in no orbital, as between the atoms. Most metals' empty p shells aren't projected on, so their neighbours' counts and shares take in part of that weight.", "These states are calculated without spin–orbit coupling, which would split Se 4p."], "structure": {"cell": {"a": 6.182, "c": 17.993}, "sites": [["Rh", "3a", 0, 0, 0], ["Ti", "3b", 0, 0, 0.5], ["Ti", "6c", 0, 0, 0.1674], ["Se", "18f", 0.0012, 0.3363, 0.0816]], "relaxed_in": "r²SCAN", "starting_structure": "a calculated one from the Alexandria database"}, "values": {"filled_shells": {"Rh 4d": {"electrons_per_atom": 8.1, "centre_eV": -2.81, "lower_mark_eV": -5.3, "upper_mark_eV": -0.8}, "Ti 3d": {"electrons_per_atom": 2.8, "centre_eV": -2.82, "lower_mark_eV": -7.2, "upper_mark_eV": -0.3}, "Se 4p": {"electrons_per_atom": 4.5, "centre_eV": -3.83, "lower_mark_eV": -5.8, "upper_mark_eV": -1.7}}, "states_at_the_fermi_level_per_eV_per_atom": 0.58, "mean_states_per_eV_per_atom_in_ranges_from_the_fermi_level": {"−1.5 to 0 eV": 0.43, "−0.3 to 0 eV": 0.53, "0 to 0.3 eV": 0.41, "0 to 1.5 eV": 0.95}, "shares_at_the_fermi_level_percent": {"Ti 3d": 55, "Se 4p": 20, "Rh 4d": 20, "the rest": 5}, "states_at_the_fermi_level_per_eV_per_atom_of_its_element": {"Rh 4d": 1.12, "Ti 3d": 1.06, "Se 4p": 0.19}}, "ground_state": {"method": "r²SCAN", "program": "our DFT code", "energy_above_hull_meV_per_atom": 11, "magnetic_order": "none"}, "notes_on_the_results": {"notes": ["Within 1.5 eV of the Fermi level the density of states, per eV and atom and averaged over about 0.1 eV, is highest (1.90) at the upper end of that range. Within 1.5 eV of the Fermi level it is lowest (0.058) at −0.70 eV."]}, "run_times": {"this_property": ["Our DFT code, r²SCAN single point with density of states (10 atoms, 7×7×7 k-mesh, 13×13×13 k-mesh for the density of states): 29 s on 16 vCPUs (AMD EPYC)."]}}